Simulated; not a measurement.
{"formula": "MnSn2F6", "space_group": "P-3m1", "property": "band gap", "method": {"name": "HSE06, without phonons or spin–orbit coupling, but for the values that name the coupling", "program": "dft", "known_error": "We have no test on such magnets, and in our tests on 44 magnetic insulators of 3d metals HSE06 missed the measured gap by 0.7 eV on average."}, "notes": ["The least direct gap is taken within one spin.", "HSE06's band edges were sought on its k-mesh, at points where the ground state's bands lie at or near their edges, and where its own levels pointed to a narrower gap. So a place that symmetry doesn't fix is usually taken from those bands, and is only rough.", "Excitations within a partly filled d shell can absorb light far below this gap.", "That is with the moments along c, and is only an estimate, since a magnet's band edges may be other states in the two methods.", "Coordinates of k are in the reciprocal axes of the conventional cell.", "The remaining notes are on the crystal's structure and ground state.", "r²SCAN+U+rVV10 can choose the wrong magnetic order, or give one to a crystal that really has none."], "caution": "The crystal's structure or ground state is in some doubt; see the notes after the results.", "structure": {"cell": {"a": 5.978, "c": 4.382}, "sites": [["Mn", "1a", 0, 0, 0], ["Sn", "2d", "1/3", "2/3", 0.4422], ["F", "6i", 0.1757, 0.8243, 0.7478]], "relaxed_in": "r²SCAN+U+rVV10 (U = 1.7 eV on Mn)", "starting_structure": "a calculated one from the Alexandria database"}, "values": {"band_gap_eV": 3.83, "gap_type": "indirect", "valence_top_at": "L", "conduction_bottom_at": "K", "least_direct_gap_eV": 4.13, "least_direct_gap_at": "near k = (0.36, 0.28, 0)", "band_gap_with_spin_orbit_eV": 3.81, "sizes_of_the_largest_moments_within_atomic_spheres_μB": {"Mn": 4.29}}, "ground_state": {"method": "r²SCAN+U+rVV10", "program": "dft", "energy_above_hull_meV_per_atom": 75, "band_gap_eV": 3.0, "band_gap_with_spin_orbit_eV": 2.99, "magnetic_order": "ferromagnetic", "kind_of_order_is_decided_in_this_method": false}, "notes_on_the_results": {"notes": ["Both edges belong to the majority spin.", "The gap with spin–orbit coupling is HSE06's, less the 0.02 eV that the coupling takes from the gap in r²SCAN+U+rVV10 on this structure.", "The remaining notes are on the crystal's structure and ground state.", "The magnetic order is undecided, since the lowest states are too close to rank with confidence.", "The gap depends on the order: in r²SCAN+U+rVV10 and on the same k-points, another state, with opposed spins and no net moment, has a gap that is 0.22 eV wider."]}, "run_times": {"this_property": ["HSE06 single point with band energies (9 atoms, 60 k-points, bands at 3 k-points, spin-polarised): 41 s on 16 vCPUs (Intel Xeon)."]}}